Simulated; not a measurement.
{"formula": "Mg2Rh", "space_group": "Cmcm", "property": "plasma frequency and Fermi velocity", "method": {"name": "r²SCAN", "program": "The DFT code and BoltzTraP2 26.3.1", "known_error": "In our tests on 28 metals, its plasma frequencies missed the measured ones by 13% in the median and were mostly too high, most of all in the magnets Fe and FeSn, at 1.7 and 2.6 times the measured."}, "notes": ["BoltzTraP2 interpolated the bands from 375 irreducible k-points. The sums over the Fermi surface are at 300 K, without spin–orbit coupling. The plasma frequency is Drude's, unscreened. All electrons are taken to have one mean free path λ, which isn't calculated. Correlations that make electrons heavier are left out."], "caution": "The crystal's structure or ground state is in some doubt; see the notes after the results.", "structure": {"cell": {"a": 3.207, "b": 13.604, "c": 4.482}, "sites": [["Mg", "4c", 0, 0.0635, 0.25], ["Mg", "4c", 0, 0.7439, 0.25], ["Rh", "4c", 0, 0.399, 0.25]], "relaxed_in": "r²SCAN", "starting_structure": "a calculated one from the Alexandria database"}, "values": {"plasma_frequency_eV": 4.83, "rms_fermi_velocity_1e5_m_per_s": 7.26, "resistivity_times_mean_free_path_1e-16_ohm_m2": 16.1, "lowest_plasma_frequency_eV": 3.82, "highest_plasma_frequency_eV": 5.72, "resistivity_times_mean_free_path_along_best_axis_1e-16_ohm_m2": 11.9, "resistivity_times_mean_free_path_along_worst_axis_1e-16_ohm_m2": 23.8}, "ground_state": {"method": "r²SCAN", "program": "dft", "energy_above_hull_meV_per_atom": 31, "magnetic_order": "none"}, "notes_on_the_results": {"notes": ["The plasma frequency is 5.72 eV along c, 4.75 along b and 3.82 along a, with a root mean square of 4.83. On their own k-mesh, these sums have 0.28 states per eV and atom at the Fermi level.", "The resistivity times λ is 11.9 × 10⁻¹⁶ Ω m² along c, 16.5 along b and 23.8 along a, with a harmonic mean of 16.1.", "The remaining notes are on the crystal's structure and ground state.", "The crystal lies 31 meV per atom above another structure of this formula, one from the Materials Project in space group I4/mmm."]}, "run_times": {"this_property": ["r²SCAN single point with band energies, 2 runs (6 atoms, 450 k-points): 13 s (bands at 156 k-points) and 13 s (bands at 320 k-points) on 4 vCPUs (AMD EPYC).", "r²SCAN single point with band energies (6 atoms, 450 k-points, bands at 375 k-points): 6 s on 16 vCPUs (AMD EPYC).", "BoltzTraP2, band interpolation and Boltzmann transport, 2 runs (6 atoms, 3 bands): 8 s (156 irreducible k-points) and 8 s (375 irreducible k-points) on 4 vCPUs (AMD EPYC).", "Together these used 4.4 vCPU-minutes."]}}